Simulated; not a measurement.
{"formula": "Sr2CaO3", "space_group": "P-3m1", "property": "Seebeck coefficient against doping and temperature", "of": {"carriers": "holes"}, "method": {"name": "Boltzmann equation at a constant relaxation time, on HSE06's bands with spin–orbit coupling, as our own script fitted them to its levels and r²SCAN's", "program": "The DFT code and BoltzTraP2 26.3.1", "known_error": "In our only tests with gaps over 1 eV in r²SCAN, on three oxides and TiCoSb, whose gaps reach 2.2 eV, it fell short of all 14 measured coefficients, typically by a third. Our checks add no k-points between the lines that a note describes, so a value can occasionally be off by several times what they show, above all where many bands cross near an edge, as in a supercell."}, "notes": ["Each mass is that of one parabolic band with as many holes and the same conductivity or Seebeck coefficient.", "The values without an axis are for grains of all orientations side by side.", "While one sign of carrier conducts, the coefficient depends on how the relaxation time changes with energy, and not on its length. The second set of values has scattering in proportion to the density of states, which in doped crystals missed measurements by more, nearly always falling short, and sometimes had the wrong sign.", "Doping only moves the Fermi level in the static crystal's bands, which is crude at 10²¹ per cm³. Phonon drag and polarons are left out, and whether the crystal can be so doped or so heated isn't calculated.", "The remaining notes are on the crystal's structure and ground state.", "The gap in r²SCAN is typically 20 to 30% too narrow, by our tests."], "caution": "Some of these results are doubtful; see the notes after them.", "values": {"net_doping_per_cm3": [1e+18, 1e+19, 1e+20, 1e+21], "seebeck_coefficient_microvolt_per_K": {"300 K": [649, 452, 266, 126], "600 K": [787, 589, 393, 214], "900 K": [852, 653, 456, 264]}, "seebeck_coefficient_with_scattering_by_density_of_states_microvolt_per_K": {"300 K": [541, 345, 170, 58], "600 K": [674, 476, 282, 116], "900 K": [749, 550, 354, 170]}, "seebeck_coefficient_by_axis_microvolt_per_K": {"a": {"300 K": [652, 455, 267, 127], "600 K": [788, 590, 394, 215], "900 K": [852, 653, 456, 264]}, "c": {"300 K": [644, 448, 264, 123], "600 K": [785, 587, 392, 214], "900 K": [852, 653, 456, 265]}}, "conductivity_over_relaxation_time_1e18_per_ohm_m_s": {"300 K": [0.018, 0.17, 1.7, 17], "600 K": [0.016, 0.16, 1.6, 15], "900 K": [0.014, 0.14, 1.4, 13]}, "conductivity_over_relaxation_time_by_axis_1e18_per_ohm_m_s": {"a": {"300 K": [0.017, 0.17, 1.7, 17], "600 K": [0.016, 0.16, 1.6, 16], "900 K": [0.014, 0.14, 1.4, 13]}, "c": {"300 K": [0.018, 0.18, 1.7, 17], "600 K": [0.016, 0.16, 1.6, 15], "900 K": [0.013, 0.13, 1.3, 13]}}, "fermi_level_below_the_valence_band_top_eV": {"300 K": [-0.12, -0.06, 0.01, 0.11], "600 K": [-0.31, -0.19, -0.07, 0.07], "900 K": [-0.54, -0.36, -0.18, 0.01]}, "conductivity_mass_in_electron_masses": {"300 K": [1.6, 1.6, 1.6, 1.7], "600 K": [1.8, 1.8, 1.8, 1.8], "900 K": [2.1, 2.1, 2.1, 2.2]}, "seebeck_mass_in_electron_masses": {"300 K": [3.3, 3.4, 3.6, 4.8], "600 K": [4.9, 4.9, 4.9, 5.4], "900 K": [5.3, 5.3, 5.3, 5.5]}, "highest_power_factor_over_relaxation_time_1e10_W_per_m_K2_s": {"300 K": 27, "600 K": 71, "900 K": 91}, "doping_at_that_power_factor_per_cm3": {"300 K": 1e+21, "600 K": 1e+21, "900 K": 1e+21}, "seebeck_coefficient_at_that_power_factor_microvolt_per_K": {"300 K": 126, "600 K": 214, "900 K": 264}, "gap_of_these_bands_eV": 4.85}, "structure": {"cell": {"a": 3.561, "c": 8.746}, "sites": [["Sr", "2d", "1/3", "2/3", 0.327], ["Ca", "1a", 0, 0, 0], ["O", "1b", 0, 0, 0.5], ["O", "2d", "1/3", "2/3", 0.8459]], "relaxed_in": "r²SCAN", "starting_structure": "a calculated one from the Open Quantum Materials Database"}, "ground_state": {"method": "r²SCAN", "program": "dft", "energy_above_hull_meV_per_atom": 25, "magnetic_order": "none"}, "notes_on_the_results": {"notes": ["The bands are r²SCAN's, corrected by a fit to HSE06's own levels at 61 k-points. Near the edges the fit misses a point that is left out of it by about 2 meV, on average.", "The bands have a gap of 4.85 eV, against a gap of 3.84 eV in r²SCAN with spin–orbit coupling.", "Within 0.3 eV of their top, the valence bands have maxima at Γ (one valley), at Γ (one valley, 0.02 eV lower), at Γ (one valley, 0.08 eV lower), at M (3 valleys, 0.19 eV lower) and further off at other points. Valleys with a barrier of under 15 meV between them count as one. Where two bands cross, the interpolation can make the crossing look like a valley.", "The sums count the calculated bands' states within 1.2 eV of the band edges, with BoltzTraP2's limit on the Fermi function's argument (fd._FD_XMAX) set to 60. For the second set, our script finds the mean squared velocity at each energy in bins of 0.005 meV, on up to eight randomly shifted k-meshes.", "BoltzTraP2 interpolated the bands from 423 k-points that symmetry leaves distinct, and misses further points near the edges by about 2 meV. The crystal's lattice planes lie up to 8.7 Å apart, so each k-point near a band edge was put on a line of 20 across the zone, at right angles to those planes. As a check, the sums were repeated with lines of half as many, and with a Fourier series that is smoother from one line to the next, each time with other random shifts. That changes the given tables of Seebeck coefficients and conductivities by 5% or less, with a coefficient's size taken as at least 86 μV/K and at most 500.", "The highest power factor is sought among the dopings of 10¹⁷ to 10²¹ per cm³ that give the coefficient the carriers' own sign, and leave the Fermi level within 0.5 eV of the gap. At 300, 600 and 900 K it is still rising at one of those limits."]}, "run_times": {"this_property": ["r²SCAN+SOC single point with band energies, 2 runs (6 atoms, 144 k-points): 7 s (bands at 60 k-points) and 11 s (bands at 98 k-points) on 16 vCPUs (AMD EPYC).", "r²SCAN+SOC single point with band energies, 2 runs (6 atoms, 144 k-points): 9 s (bands at 14 k-points) and 10 s (bands at 13 k-points) on 4 vCPUs (AMD EPYC).", "Gaussian-process model of a hybrid's correction to the bands, 3 runs: 1 to 2 s each on 4 vCPUs (AMD EPYC), summing to 4 s.", "HSE06+SOC single point with band energies, 2 runs (6 atoms, 81 k-points, light settings): 44 s (bands at 28 k-points) and 46 s (bands at 20 k-points) on 16 vCPUs (AMD EPYC).", "r²SCAN+SOC single point with band energies, 2 runs (6 atoms, 144 k-points): 25 s (bands at 153 k-points) and 25 s (bands at 152 k-points) on 16 vCPUs (Intel Xeon).", "BoltzTraP2, band interpolation and Boltzmann transport, 3 runs (6 atoms, 10 bands): from 27 s (218 irreducible k-points) to 39 s (423 irreducible k-points) on 4 vCPUs (AMD EPYC), summing to 98 s.", "BoltzTraP2, band interpolation and search for valleys (6 atoms, 10 bands, 124 irreducible k-points): 4 s on 4 vCPUs (AMD EPYC).", "Together these used 50 vCPU-minutes."]}}